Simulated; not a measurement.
{"what": "Modifying a surface, as before an etch: added I, on bare HfN(100)", "coverage": "2 I atoms in the cell, which is 2.5 per nm², or 1/4 for each (1×1) cell of the unreconstructed face", "series": "The coverage changes, through 1, 2, 4, 6 and 8 in the cell.", "method": "Plane-wave PAW DFT in our DFT code, with a smooth cutoff centred on 570 eV, a shifted 4×4 mesh, a dipole correction, and Gaussian smearing of 0.2 eV, extrapolated to zero. Slabs and gases were relaxed in r²SCAN+rVV10. RPBE and rev-vdW-DF2 are single points on the r²SCAN+rVV10 structures and lattice, and of those only rev-vdW-DF2 has dispersion. The cell keeps the untreated lattice, so a modified layer can be strained. Energies have no zero-point, thermal or spin–orbit terms, and none is a barrier. Each slab's energy had a search for lower electronic states, spin-polarised ones included. Each gas is the lowest of a few shapes, in each functional's own lowest spin, which needn't be the measured ground state.", "starting_surface": "Hf₃₂N₃₂, over 81.5 Å². The slab was cut from the bulk crystal, with 4 atomic layers. The lowest 2 are held at the bulk's places.", "search": "Basin hopping with short anneals, on the learned potentials PET-MAD-XS and PET-MAD-S (1.6), which have no spin, tried 7,353 structures, with the added atoms on the surface, in its bonds and beneath it. The lowest structures with other added elements were also tried here, first on a learned potential. The surface's own atoms could move, but none was added or lost. A structure didn't count if a molecule had come off, if two like added atoms had bonded, if one lay among the held atoms, or if it stood over 6 Å above the starting top. DFT calculated 8 of them and relaxed 7, with PET-MAD-S choosing the optimiser's steps. DFT ranked them without spin, apart from the few that had a search for lower states. The lowest in this cell needn't be the real surface's form, nor one that it can reach.", "known_errors": "This surface's values haven't been checked against measurements. On elemental metals, r²SCAN+rVV10 overbound 14 measured adatoms by a mean 12% of their bonds (0.41 eV), and RPBE erred by 5%. Against nine measured enthalpies of reactions among main-group gases, the bare electronic energies were off by a mean 2% (0.16 eV) in r²SCAN+rVV10, 8% in RPBE, 5% in rev-vdW-DF2 and 2% in HSE06. Against four of tungsten's fluorides, which also lack spin–orbit coupling, r²SCAN+rVV10 overbound by a mean 7% (0.9 eV). Removal energies haven't been checked against measurements, and aren't etch rates. They can jump by several eV between coverages, with how well the hole heals. Of about 1,600 whose remaining atoms another calculation also reached, a fifth were over 10% lower with the rest in its lowest known form. RPBE's removal energies can be far below the others'. In one test each on Si, TiN and HfO₂, relaxing the slabs in RPBE at its own volume raised them by 1, 5 and 19% (up to 0.65 eV), which closed under a fifth of that difference. A second search, twice as hard and from another seed, ended over 0.05 eV a cell above or below the first in 3 of 78 plain overlayers, and in 33 of 76 rebuilt layers. Those 33 differed by a median 3% of the mean reaction energy (0.04 eV), and four by over 10%. On the same structures and one k-point, VASP differed from our DFT code by a mean 0.7% in both 173 reaction energies (0.01 eV) and 100 removal energies (0.03 eV).", "lowest_structure_in_r²SCAN+rVV10": "The added atoms lie on the surface, and break none of its back bonds.", "reaction_energies_eV (negative is downhill)": [{"reaction": "1/2 I₂(g) → I(surface)", "mean_from_the_starting_surface": {"r²SCAN+rVV10": -2.91, "RPBE": -2.22, "rev-vdW-DF2": -2.53}, "methods_on_its_sign": "they agree", "mean_from_1_to_2_in_the_cell": {"r²SCAN+rVV10": -2.81, "RPBE": -2.1, "rev-vdW-DF2": -2.45}}, {"reaction": "I(g) → I(surface)", "mean_from_the_starting_surface": {"r²SCAN+rVV10": -3.96, "RPBE": -3.22, "rev-vdW-DF2": -3.65}, "methods_on_its_sign": "they agree"}, {"reaction": "HI(g) → I(surface) + 1/2 H₂(g)", "mean_from_the_starting_surface": {"r²SCAN+rVV10": -2.86, "RPBE": -2.19, "rev-vdW-DF2": -2.52}, "methods_on_its_sign": "they agree"}], "taking_off_an_atom": {"about": "The energy to take one atom of the surface into the gas, alone or with ligands from within 5 Å. PET-MAD-S ranked up to 12 unlike atoms that have enough within that reach, mostly with only their own and the nearest others, and DFT relaxed what the easiest of those left behind. That had no further search, so each value is an upper bound on its reaction's energy in this cell. A lone atom was taken from a modified site. Bonds and moves are net changes, since a like atom can drop into the hole. Only these products were tried.", "from_this_surface": [{"leaves_as": "HfI(g)", "its_unpaired_electrons_in_r²SCAN+rVV10": 1, "energy_eV": {"r²SCAN+rVV10": 8.74, "RPBE": 7.17, "rev-vdW-DF2": 8.59}, "methods_on_the_sign": "they agree", "bonds_cut": {"Hf–N": 5}, "its_ligands": "It had 1 of its 1 ligand already.", "atoms_tried": 2, "largest_move_of_the_rest_Å": 0.11}], "from_the_starting_surface": [{"leaves_as": "Hf(g)", "its_unpaired_electrons_in_r²SCAN+rVV10": 2, "energy_eV": {"r²SCAN+rVV10": 8.68, "RPBE": 7.59, "rev-vdW-DF2": 8.72}, "methods_on_the_sign": "they agree", "bonds_cut": {"Hf–N": 5}, "atoms_tried": 1, "largest_move_of_the_rest_Å": 0.16}]}, "the_modified_layer": {"about": "All in r²SCAN+rVV10, as means over each group. For the surface's own atoms, two numbers are the values before and after the modification. Bonds are judged by distance. A back bond joins two of the starting surface's atoms, other than H and terminal groups, and counts as broken once it's 25% longer or another atom has gone into it. ICOHP (more negative for a stronger covalent bond, and not a bond energy) and the bond order ICOBI come from our DFT code's own, still provisional projection, and compare only between bonds of the same elements. Bader's charges are left out where their basins are in doubt. Löwdin's depend on the projection, and show only trends.", "added_atoms": [{"atoms": "2 I, bonded to 1 Hf", "height_over_those_Å": 2.83, "Bader_charge_e": -0.66, "Löwdin_charge_e": -0.34, "I–Hf": {"length_Å": 2.83, "ICOHP_eV": -3.85, "ICOBI": 0.76}}], "lowest_and_highest_added_atom_over_the_starting_top_Å": [2.85, 2.85], "mean_distance_to_the_nearest_like_added_atom_Å": {"I": 6.38}, "the_surface's_atoms": [{"atoms": "2 Hf, bonded to 1 I of the added atoms", "rise_Å": 0.18, "Bader_charge_e": [2.04, 2.18], "change_of_Löwdin_charge_e": 0.01, "back_bonds_an_atom": {"before": 5.0, "kept": 5.0}, "kept_back_bonds": {"to": "N", "length_Å": [2.238, 2.277], "ICOHP_eV": [-4.08, -3.68], "ICOBI": [0.585, 0.51]}}], "broken_back_bonds_in_the_cell": 0}, "levels_eV": {"work_function_before_and_after": {"r²SCAN+rVV10": [2.45, 4.55], "RPBE": [2.22, 4.41], "rev-vdW-DF2": [2.84, 4.78]}, "its_change": {"r²SCAN+rVV10": 2.1, "RPBE": 2.2, "rev-vdW-DF2": 1.94}}, "other_structures": {"others_that_r²SCAN+rVV10_relaxed_to_within_0.01_to_0.2_eV_a_cell": 3, "some_with_other_sites_or_bonds (which needn't be the next lowest)": [{"r²SCAN+rVV10_energy_above_this_one_eV_a_cell": 0.0, "added_atoms": "2 I bonded to 2 Hf. Broken bonds of the surface's own: 0."}]}, "structure": {"about": "Relaxed in r²SCAN+rVV10, in Cartesian Å, and without its 32 deepest atoms.", "cell": [[9.03, 0.0, 0.0], [0.0, 9.03, 0.0], [0.0, 0.0, 26.0]], "added": ["I 2.26 6.78 11.70", "I 6.77 2.26 11.70"], "others": ["Hf 2.26 6.77 8.87", "Hf 6.77 2.26 8.87", "N 2.26 4.50 8.77", "N 6.77 9.01 8.77", "N 4.50 2.26 8.77", "N 9.01 6.77 8.77", "N 4.53 6.77 8.77", "N 0.02 2.26 8.77", "N 2.26 0.02 8.77", "N 6.77 4.53 8.77", "Hf 0.00 0.00 8.70", "Hf 9.03 4.51 8.70", "Hf 4.52 4.52 8.70", "Hf 4.51 9.03 8.70", "Hf 6.77 6.77 8.69", "Hf 2.26 2.26 8.69", "N 2.26 6.77 6.58", "N 6.77 2.26 6.58", "N 6.77 6.77 6.58", "N 2.26 2.26 6.58", "N 0.00 4.51 6.57", "N 0.00 0.00 6.57", "N 4.51 4.51 6.57", "N 4.51 0.00 6.57", "Hf 6.77 0.02 6.50", "Hf 0.02 6.77 6.50", "Hf 2.26 4.53 6.50", "Hf 4.53 2.26 6.50", "Hf 6.77 4.50 6.50", "Hf 9.01 2.26 6.50", "Hf 4.50 6.77 6.50", "Hf 2.26 9.01 6.50"]}, "run_times": ["r²SCAN+rVV10 relaxation of the starting surface in our DFT code, with other functionals' single points (64 atoms): 7,246 s on 16 vCPUs (Intel Xeon).", "r²SCAN+rVV10 relaxations of a gas in our DFT code, with other functionals' single points, 6 runs (1 to 2 atoms): 29 to 3,145 s each on 8 vCPUs (AMD EPYC, AMD EPYC 9755, Intel Xeon).", "relaxations with the treatment undone, on the learned potential PET-MAD-S (1.6): 16 s on 32 vCPUs (AMD EPYC 9755).", "r²SCAN+rVV10 relaxations of the surfaces that products leave behind, in our DFT code, with other functionals' single points, 3 runs (63 to 64 atoms): 1,274 to 3,088 s each on 32 vCPUs (AMD EPYC, AMD EPYC 9755).", "basin hopping on the learned potentials PET-MAD-XS and PET-MAD-S (1.6), 2 runs (66 atoms): 536 to 797 s each on 16 vCPUs (AMD EPYC).", "r²SCAN+rVV10 relaxations of a coverage's candidates in our DFT code, with other functionals' single points (66 atoms): 4,583 s on 32 vCPUs (AMD EPYC 9755).", "relaxations with a learned potential, and not DFT, 2 runs (66 atoms): 1 s each on one shared H100."]}